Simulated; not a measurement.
{"property": "binding of a point defect to a dislocation", "host": "Si", "host_structure": "diamond-cubic", "dislocation": "Lomer edge dislocation", "burgers_vector": "1/2⟨110⟩, 3.85 Å long", "line": "⟨110⟩", "glide_plane": "{001}", "form": "5/7 ring (rings as seen along the line)", "defect": "Sb in place of Si", "series": ["Substitutes for Si, and its vacancy, at the Lomer edge dislocation in Si, by defect", "Sb in place of Si at the dislocations of Si, by dislocation", "Substitutional Sb at the Lomer edge dislocation in diamond-cubic elements, by host"], "definition": "The defect's energy in the perfect crystal less that at its best place found at the core, each over the same cell without it, so that a positive value means attraction. The defect is defined by the atoms added and removed, and may take any shape. The main value has the Fermi level at the middle of each method's own gap, and on each side the charge that HSE06 makes stable there, among those found. The cores' own bands keep their filling.", "cell": "A periodic cell of 560 atoms, 15.4 Å long along the line, has two straight dislocations of opposite sign. Each lies 19 Å from the nearest other, and the cell was strained to cancel its mean stress, except along the line. One dislocation takes the defect.", "method": "Plane-wave PAW DFT in our DFT code, at 0 K, with no vibrations or spin–orbit coupling. Every run has a cutoff of 330 eV (the middle of its fade, and below the program's default for many elements) and Gaussian smearing of 0.01 eV. r²SCAN relaxed the structures, at its own lattice. The values in HSE06 and a dielectric-dependent r²SCAN hybrid (8.5% exact exchange, which is 1/ε∞ in r²SCAN) are single points on those. Each supercell's energy follows our DFT code's search for lower electronic states, magnetic ones included. The reference is a perfect supercell of 576 atoms with the same length along the line. Forces are under 0.02 eV/Å, at the k-point (¼, ¼, ¼). Charged cells have Kumagai and Oba's correction, with r²SCAN's static permittivity (a mean of 11.7), and the two cells are aligned by the potential at the atoms farthest from the cores. A charge counts only where our own test finds its carriers bound to the defect, and not spread through the cell or along a core. A carrier that only a hybrid's own relaxation would trap is missed.", "search": "At the core the learned potential PET-MAD made 65 relaxations, from unlike sites and from random leaps. At each charge of the main search another learned potential relaxed 45 starts. DFT relaxed 9 structures: the lowest of those and some sites picked for their strain or bonding, and at other charges its own lowest and some with a bond opened. The perfect crystal was searched likewise, with 3 in DFT.", "known_errors": "This kind of calculation missed its small check against measurements. In Si, r²SCAN binds neutral O 44% and neutral B 90% more strongly than measured, and neutral Au 53% more weakly, though measurements average over sites. A weaker check of sites, mostly against images of nitride alloys, passed with 9 of 10: in eight cases in GaN, AlN and diamond (four from one experiment) r²SCAN puts the solute on the observed side of the core, as its size alone would, and in GaN it picks the dislocation that gathers more Al, but not the one that gathers more Mg. Binding energies in other hosts, and the charge levels, are unchecked. In 15 repeats, a cell with 1.8 times the atoms changed r²SCAN's binding by 0.025 eV (3%) on average, and by up to 0.08 eV (20%) for a charged dopant in GaAs. In 5, a longer line changed it by 0.016 eV (1%) on average. In 29 random cases, two searches from different seeds, one twice as wide and neither with exchanges of atoms, gave main values within 0.05 eV in 25. For a vacancy and an interstitial in SiC they differed by 0.6 and 0.7 eV (19 and 66%). In 6 cases the energy at some charge differed by over 0.1 eV, so the other charges and the levels are less sure. On 67 bindings in 14 semiconductors, r²SCAN in VASP differed by 0.024 eV (2%) on average, and at most by 0.18 eV (43%), for Cu in InP. That leaves out five in which VASP ended in another spin state, and those in which it gave no value. In 58 tests of r²SCAN, PBEsol and RPBE on small cells, these settings gave forces within 0.5% of those at 600 eV with the default cores.", "doubts": ["Some of these results are doubtful; see the notes after them."], "charge": {"at_the_core": 1, "in_the_perfect_crystal": 1}, "binding_energy_eV": {"r²SCAN": 0.6, "HSE06": 0.55, "dielectric-dependent r²SCAN hybrid": 0.59}, "agreement": "All find attraction. They span 0.05 eV, or 9% of their mean size.", "by_charge": {"+1": {"r²SCAN at the core": "4 Si at 2.63–2.78 Å, 0.0 μB", "r²SCAN in the perfect crystal": "4 Si at 2.56 Å, 0.0 μB", "binding_eV": {"r²SCAN": 0.6, "HSE06": 0.55}}, "0": {"r²SCAN at the core": "4 Si at 2.64–2.81 Å, 1.0 μB", "r²SCAN in the perfect crystal": "leaves electrons in a band"}, "−1": {"r²SCAN at the core": "leaves electrons in a band", "r²SCAN in the perfect crystal": "leaves electrons in a band"}}, "charge_levels": {"about": "Transitions between the charges that count, in eV above the perfect crystal's valence edge, so with no shallow, hydrogen-like ones. HSE06 has only the charges that r²SCAN makes stable in or near its gap, at the core or in the crystal. The core's are given only within the window in which the clean core stays neutral, as judged by the clean array's bands and by opening a bond to trap two carriers.", "r²SCAN": {"crystal's_gap": 0.77, "in_the_perfect_crystal": "none found", "window": [0.21, 0.54], "at_the_core": {"+1/0": 0.47}, "binding_eV_with_the_Fermi_level_at_the_window's_ends": [0.6, 0.67]}, "HSE06": {"crystal's_gap": 1.15, "in_the_perfect_crystal": "none found", "window": [0.23, 0.93], "at_the_core": {"+1/0": 0.83}, "binding_eV_with_the_Fermi_level_at_the_window's_ends": [0.55, 0.65]}}, "by_place": {"about": "r²SCAN's binding at each unlike place that it relaxed, with the charge +1 there and in the perfect crystal. ", "columns": ["x from the core's middle (Å)", "y", "the clean site's volume (% over the crystal's)", "nearest atoms", "binding (eV)"], "rows": [[0.0, -3.0, 20.7, "4 Si at 2.63–2.78 Å", 0.6], [-2.2, -1.9, 10.8, "4 Si at 2.59–2.77 Å", 0.35], [0.0, -4.6, 9.2, "4 Si at 2.62–2.66 Å", 0.32], [-9.7, -7.5, -0.1, "4 Si at 2.53–2.58 Å", -0.01, "between the dislocations"], [0.0, 4.1, -10.9, "4 Si at 2.48–2.49 Å", -0.4]]}, "structures_in_r²SCAN": {"about": "Of the main states. Atoms are given in Å from the guest, with z along the line, and at the core y normal to {001}. The crystal's nearest neighbours are 2.36 Å apart. A Löwdin charge depends on its basis, and suits only a comparison of the two places.", "clean_core": {"period_ang": 3.85, "in_7.70_ang_of_line": {"rings_of_3_4_5_or_7_atoms": {"5": 4, "7": 4}, "atoms_without_their_four_usual_neighbours": {}}, "shortest_and_longest_bonds_ang": {"Si–Si": [2.27, 2.56]}, "least_and_greatest_bond_angle_deg": [96, 129]}, "at_the_core": {"ang_from_the_core's_middle": 3.0, "side": "away from the extra half-plane (stretched)", "clean_site's_Voronoi_volume_percent_over_the_crystal's": 20.7, "clean_site's_neighbours": {"Si": 4}, "electron's_potential_energy_at_the_clean_site_over_the_far_atoms'_eV": -0.7, "nearest_atoms": "4 Si at 2.63–2.78 Å", "ang_off_its_site": 0.08, "host_atoms_that_moved_over_0.3_bonds": 0, "Lowdin_charge_e": 0.26, "moment_added_to_the_cell_muB": 0.0, "charge_correction_eV": 0.06, "atoms": ["Sb 0.00 0.00 0.00", "Si 0.00 -1.64 2.06", "Si 0.00 -1.64 -2.06", "Si 2.48 1.24 0.00", "Si -2.49 1.24 0.00", "Si 0.00 -0.07 -3.88", "Si 0.00 -0.07 3.89", "Si 1.99 -3.04 1.94", "Si 1.99 -3.04 -1.94", "Si -1.99 -3.04 1.94", "Si -1.99 -3.04 -1.94", "Si 2.70 2.53 -1.97", "Si 2.70 2.53 1.97", "Si -2.70 2.53 -1.97", "Si -2.70 2.53 1.97", "Si 4.23 -0.34 0.00", "Si -4.23 -0.34 0.00"]}, "in_the_perfect_crystal": {"nearest_atoms": "4 Si at 2.56 Å", "ang_off_its_site": 0.0, "host_atoms_that_moved_over_0.3_bonds": 0, "Lowdin_charge_e": 0.34, "moment_added_to_the_cell_muB": 0.0, "charge_correction_eV": 0.07, "atoms": ["Sb 0.00 0.00 0.00", "Si 1.21 -0.85 -2.09", "Si 1.21 -0.85 2.09", "Si -2.41 -0.85 0.00", "Si 0.00 2.56 0.00", "Si -0.01 0.01 3.90", "Si -0.01 0.01 -3.90", "Si -3.37 0.01 1.96", "Si -3.37 0.01 -1.96", "Si -2.24 -3.19 0.00", "Si 1.12 -3.19 -1.94", "Si 3.39 0.01 1.94", "Si 1.12 -3.20 1.94", "Si 3.39 0.01 -1.94", "Si -1.13 3.18 1.96", "Si -1.13 3.18 -1.96", "Si 2.27 3.18 0.00"]}}, "notes_on_the_results": {"doubts": ["So whatever happens over about 5 Å from a core may owe more to the cell than to a lone dislocation."]}, "run_times": ["r²SCAN relaxation of the host alone in the dipole's cell, with a search for lower electronic states, in our DFT code (560 atoms): 302 s on 32 vCPUs (AMD EPYC).", "a search of a defect's sites and shapes, with the learned potential PET-MAD, 2 runs (560 to 576 atoms): 154 to 256 s each on 16 vCPUs (AMD EPYC).", "r²SCAN relaxation of the defect in the dipole's cell, with a search for lower electronic states, in our DFT code, 9 runs (560 atoms): 390 to 949 s each on 32 vCPUs (AMD EPYC).", "relaxations with a learned potential, and not DFT, 6 runs (560 to 576 atoms): 4 to 11 s each on one shared H100.", "HSE06 single point of the defect in the dipole's cell, with a search for lower electronic states, in our DFT code, 2 runs (560 atoms): 50 to 61 s each on one H100.", "HSE06 single point of the host alone in the dipole's cell, with a search for lower electronic states, in our DFT code (560 atoms): 49 s on one H100.", "r²SCAN relaxation of carriers that the clean core traps, in the dipole's cell, with a search for lower electronic states, in our DFT code, 2 runs (560 atoms): 529 to 591 s each on 32 vCPUs (AMD EPYC).", "dielectric-dependent r²SCAN hybrid single point of the defect in the dipole's cell, with a search for lower electronic states, in our DFT code (560 atoms): 59 s on one H100.", "dielectric-dependent r²SCAN hybrid single point of the host alone in the dipole's cell, with a search for lower electronic states, in our DFT code (560 atoms): 56 s on one H200.", "r²SCAN relaxation of the host alone in the perfect supercell, with a search for lower electronic states, in our DFT code (576 atoms): 321 s on 32 vCPUs (AMD EPYC).", "r²SCAN relaxation of the defect in the perfect supercell, with a search for lower electronic states, in our DFT code, 3 runs (576 atoms): 315 to 526 s each on 32 vCPUs (AMD EPYC).", "HSE06 single point of the defect in the perfect supercell, with a search for lower electronic states, in our DFT code (576 atoms): 41 s on one H200.", "HSE06 single point of the host alone in the perfect supercell, with a search for lower electronic states, in our DFT code (576 atoms): 47 s on one H100.", "dielectric-dependent r²SCAN hybrid single point of the defect in the perfect supercell, with a search for lower electronic states, in our DFT code (576 atoms): 63 s on one H200.", "dielectric-dependent r²SCAN hybrid single point of the host alone in the perfect supercell, with a search for lower electronic states, in our DFT code (576 atoms): 56 s on one H200.", "HSE06 single point of the defect in the dipole's cell, with a search for lower electronic states, in our DFT code (560 atoms): 41 s on one H200."]}